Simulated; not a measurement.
{"formula": "MgPtNbO6", "space_group": "P4_2nm", "property": "band gap", "method": {"name": "HSE06, without phonons or spin–orbit coupling", "program": "The DFT code, with its own PAW data", "known_error": "We have no test on such magnets, and in our tests on 44 magnetic insulators of 3d metals HSE06 missed the measured gap by 0.7 eV on average."}, "notes": ["HSE06 with spin–orbit coupling isn't set up here for magnets.", "Spin–orbit coupling, which is left out, may change this gap.", "The remaining notes are on the crystal's structure and ground state.", "Without a U, r²SCAN can turn an insulating oxide or halide with moments into a metal.", "r²SCAN can give a metal moments that are too large, or that the real one lacks, and can choose the wrong order."], "caution": "Some of these results are doubtful; see the notes after them.", "values": {"band_gap_eV": 0.22, "gap_type": null, "least_direct_gap_eV": null, "band_gap_with_spin_orbit_eV": null, "sizes_of_the_largest_moments_within_atomic_spheres_μB": {"Pt": 0.36, "O": 0.14}}, "structure": {"cell": {"a": 4.67, "c": 9.23}, "sites": [["Mg", "2a", 0, 0, 0], ["Pt", "2a", 0, 0, 0.3314], ["Nb", "2a", 0, 0, 0.6702], ["O", "4c", 0.1879, 0.1879, 0.4991], ["O", "4c", 0.1973, 0.1973, 0.1715], ["O", "4c", 0.2041, 0.2041, 0.8237]], "relaxed_in": "r²SCAN", "starting_structure": "a calculated one from the Alexandria database"}, "ground_state": {"method": "r²SCAN", "program": "dft", "energy_above_hull_meV_per_atom": 88, "band_gap_eV": 0.0, "band_gap_with_spin_orbit_eV": 0.0, "magnetic_order": "ferromagnetic"}, "notes_on_the_results": {"notes": ["By itself the majority spin has a gap of 2.92 eV, and the minority spin one of 0.22.", "The band edges were sought over the whole zone, but the least direct gap wasn't.", "HSE06's state is the lowest that the DFT code found in a search among other orbitals, spin states and valences, in the ground state's cell and magnetic order.", "It lies 0.3 meV per atom below the state that HSE06 reaches without a search, which has no gap.", "So the result hangs on a very small difference in energy.", "Its electrons have less symmetry than the structure, which wasn't relaxed in that state.", "A distortion would probably widen the gap.", "The search can miss a lower state, and doesn't try orders of the charges or orbitals that need a larger cell.", "The gap is from a k-mesh of 64 points, and is 6% wider on one of 198.", "HSE06 can hold up moments and open a false gap in a compound of a 4d or 5d metal that is really a metal, as many ruthenates and molybdates are.", "The remaining notes are on the crystal's structure and ground state.", "Spin–orbit coupling takes the ground state's density of states at the Fermi level from 0.27 to 0.48 per eV per atom.", "Spin–orbit coupling takes the ground state's largest spin moment from 0.28 to 0.19 μB."]}, "run_times": {"this_property": ["HSE06 single point (18 atoms, 64 k-points, spin-polarised): 58 s on 16 vCPUs (Intel Xeon).", "HSE06 search for a lower state of the electrons (18 atoms, 64 k-points, spin-polarised): 9.8 min on 16 vCPUs (Intel Xeon).", "HSE06 single point with a search for the band edges (18 atoms, 64 k-points, spin-polarised): 45 s on 16 vCPUs (Intel Xeon).", "HSE06 single point with a search for the band edges, on a denser k-mesh (18 atoms, 198 k-points, spin-polarised): 3.5 min on 16 vCPUs (Intel Xeon).", "Together these used 4.0 vCPU-hours."]}}